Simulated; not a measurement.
{"step": "CH3OH* → CH3* + OH*", "face": "Ni₂Al₃(10-11)", "about": "Part of a network of reactions for the thermal atomic layer deposition of Ni2Al3 on itself. The slab was cut from the crystal at rev-vdW-DF2's lattice (a = 4.023, c = 4.895 Å), and is 8.5 Å thick, with its lowest 56% of atoms held and Al outermost. In rev-vdW-DF2 it had the lowest surface energy of 27 endings of 9 low-index faces that aren't polar, each in its smallest cell, at chemical potentials midway between those of the film's equilibria with its two neighbouring solids. In rev-vdW-DF2's tests of this slab with Cl, CO and an adatom, a finer k-mesh than the energies' moved an energy of adsorption by up to 0.01 eV (0.9%), a wider cell (where the site was the same) by 0.01 eV (0.9%), and more held layers by 0.04 eV (2.9%), where the percentages are of those energies' mean size.", "method": "Plane-wave PAW DFT in our DFT code. rev-vdW-DF2 made the structures and vibrations, from starts that learned potentials proposed, and r²SCAN+rVV10, optB88-vdW and RPBE are single points on those structures. optB88-vdW is close kin to rev-vdW-DF2, so their agreement shows little, and RPBE has no dispersion, so it binds large fragments too weakly. A star marks what is adsorbed. Each fragment is alone in its cell on a clean face, where a film that grows is crowded and rough. Energies are electronic, with no zero-point energy unless they say so. The slab is Al60Ni30, with its lowest 50 atoms held, in a cell of 1.21 nm² by 25 Å, with a dipole correction. Its k-mesh is 2×2 shifted for structures and 3×3 for energies, which are extrapolated from a Gaussian smearing of 0.2 eV. Each energy had a search for lower electronic states. rev-vdW-DF2's also tested for a magnet, and the other methods have spin only where it found one. Wavenumbers are with the slab held still, so by the reduced mass the stretch of a bond to one of its atoms is too low, by up to about half where that atom is much the lighter. Reactants and products are each at their lowest found, and apart, from runs that aren't among those timed here. Free molecules and solids were relaxed in rev-vdW-DF2 too, in cells and meshes of their own, and each method has one cutoff for them and the slab. Atoms count as bonded within 1.22 times the sum of their covalent radii plus 0.1 Å, and hollows of different stacking aren't told apart.", "search": "The learned potential PET-MAD began 18 scans and 40 guesses with the bonds half made, and refined the lowest, which it also tried at 24 other places. Another learned potential climbed from 32 copies of the lowest tops. DFT tried 2 of the lowest paths, and a lower one may exist. Moves between sites and conformers are taken to be faster than the step. One calculator jumped between all these structures, which is the likely cause of any warning on its trajectory's energy.", "known_errors": ["Against 15 barriers of small molecules on Ru, Rh, Ir and NiAl, derived from measurements (three are those of functionals that match molecular beams, one of them RPBE), the mean absolute error was 0.41 eV (46% of the mean size) in rev-vdW-DF2, 0.50 (55%) in r²SCAN+rVV10, 0.35 (39%) in optB88-vdW and 0.16 (18%) in RPBE. On average rev-vdW-DF2 put the 7 from the gas 0.56 eV (77%) too low, the 5 splittings on the surface 0.29 eV (31%) too low and the 3 recombinations 0.28 eV (22%) too high. In rev-vdW-DF2, 29 differences between them of over 0.2 eV (0.87 on average) were 58% off, and 86% had the right sign. So rev-vdW-DF2 missed our pass mark (0.2 eV and 25%, with differences under 50% off and 85% right in sign). RPBE met it. Trends between faces are barely tested. No measured case had a halogen, a precursor or a large ligand, or was on Mo or a silicide.", "A random 162 steps were searched again on PET-MAD alone, about three times as hard and from another seed. In rev-vdW-DF2 its top was over 0.1 eV lower (about 14% of a typical barrier) in 24, and that much higher in 11. Only 10 of the lower ones were converged saddles that lead to the products, and those were at most 0.5 eV lower.", "As a test of the program alone, VASP made r²SCAN+rVV10 single points on the same structures for 1099 steps of smaller fragments without spin. Its barriers differed from our DFT code's by a mean 0.004 eV (0.6% of their mean size), and by at most 0.03."], "outcome": "The top is a saddle that was converged on DFT's forces, with a negative curvature along its mode. DFT relaxations from its two sides gave the structures before and after it. Those could stop at 0.05 eV/Å, so either may be a shelf and no true minimum.", "top_above_the_reactants_eV": {"rev-vdW-DF2": 0.98, "r²SCAN+rVV10": 0.94, "optB88-vdW": 0.89, "RPBE": 0.93, "range": "0.09 eV, 10% of their mean size (0.09 eV without RPBE)"}, "top_above_the_free_molecule_eV": {"rev-vdW-DF2": 0.04, "r²SCAN+rVV10": -0.09, "optB88-vdW": -0.07, "RPBE": 0.47, "range": "0.56 eV, 334% of their mean size (0.13 eV without RPBE)", "signs": "differ"}, "reaction_energy_eV": {"rev-vdW-DF2": -2.25, "r²SCAN+rVV10": -2.39, "optB88-vdW": -2.35, "RPBE": -2.25, "range": "0.14 eV, 6% of their mean size (0.14 eV without RPBE)", "signs": "agree"}, "rates": {"about": "By transition-state theory, at kT/h over the highest in free energy of the top and the two sides, with no tunnelling, diffusion or count of equivalent paths. Where two fragments meet, a constant is per site, and is to be multiplied by both coverages. The adsorbate's atoms vibrate harmonically on a rigid slab, with imaginary modes and those under 50 cm⁻¹ raised to that, which understates the entropy of what is loosely bound.", "°C": [200, 300, 400], "forward": {"rev-vdW-DF2_zero_point_change_to_the_top_eV": -0.16, "rev-vdW-DF2_prefactor_over_the_top_at_300_°C_per_s": "3.6e+13", "log10_rate_constant_per_s": {"rev-vdW-DF2": [4.7, 6.4, 7.6], "r²SCAN+rVV10": [5.2, 6.7, 7.9], "optB88-vdW": [5.7, 7.2, 8.2], "RPBE": [5.3, 6.8, 7.9], "range": [1.0, 0.8, 0.6], "range_without_RPBE": [1.0, 0.8, 0.6]}}, "backward": {"rev-vdW-DF2_zero_point_change_to_the_top_eV": -0.05, "rev-vdW-DF2_prefactor_over_the_top_at_300_°C_per_s": "6.4e+13", "log10_rate_constant_per_s": {"rev-vdW-DF2": [-20.2, -14.2, -9.9], "r²SCAN+rVV10": [-21.2, -15.0, -10.7], "optB88-vdW": [-20.3, -14.3, -10.0], "RPBE": [-19.6, -13.7, -9.6], "range": [1.6, 1.3, 1.1], "range_without_RPBE": [1.0, 0.8, 0.8]}}, "from_the_gas": {"about": "Of an ideal gas that is trapped at every collision, and then either leaves or takes this step, on 15 sites a nm².", "collisions_per_site_and_s_at_10_Pa": [14000.0, 13000.0, 12000.0], "log10_chance_per_collision": {"rev-vdW-DF2": [-2.1, -1.9, -1.8], "r²SCAN+rVV10": [-0.7, -0.8, -0.9], "optB88-vdW": [-0.9, -1.0, -1.0], "RPBE": [-6.6, -5.7, -5.0], "range": [5.9, 4.9, 4.1], "range_without_RPBE": [1.4, 1.1, 0.9]}}}, "in_rev-vdW-DF2": {"apart": {"CH3OH*": "O to 1 Al", "CH3*": "C to 1 Al", "OH*": "O to 2 Al"}, "along_the_path": {"before": {"eV_against_the_top_on_the_structures_mesh": -0.88, "parting_C1–O5_Å": 1.46, "bonded": "O to 1 Al"}, "top": {"eV_against_the_top_on_the_structures_mesh": 0.0, "parting_C1–O5_Å": 2.06, "bonded": "O to 1 Al"}, "after": {"eV_against_the_top_on_the_structures_mesh": -3.07, "parting_C1–O5_Å": 3.24, "bonded": "C to 1 Al; O to 2 Al"}}, "at_the_top": {"bonds_to_the_slab_Å": {"O5–Al(s)": [1.83]}, "own_bonds_Å": {"C1–H2": 1.09, "C1–H3": 1.09, "C1–H4": 1.09, "O5–H6": 0.97}, "bader_charge_e": -0.6, "bader_charges_e": {"C1": 0.01, "H2": 0.04, "H3": 0.04, "H4": 0.04, "O5": -1.26, "H6": 0.54}, "work_function_eV": {"clean": 3.87, "with_it": 3.63}, "moment_of_the_cell_μB": 0.58, "largest_move_of_a_slab_atom_Å": 0.27, "wavenumbers_cm-1": "390i 45 79 91 105 131 358 421 561 584 784 862 1365 1370 3010 3173 3183 3638", "structure_Å": "C1 0.00 0.00 3.19; H2 -0.28 0.43 4.15; H3 1.05 0.02 2.90; H4 -0.63 -0.79 2.79; O5 -0.74 1.52 2.00; H6 -0.45 2.31 2.49; Al(s) -0.51 1.65 0.19"}}, "notes": ["No barrier was sought between the gas and its adsorbed state."], "run_times": ["a search for a fragment's poses with the learned potential PET-MAD (96 atoms): 294 s on 16 vCPUs (Intel Xeon).", "a search for a step's saddles with the learned potential PET-MAD (96 atoms): 3,576 s on 16 vCPUs (Intel Xeon).", "rev-vdW-DF2 search for a saddle and its ends in our DFT code, with the learned potential PET-MAD choosing the steps, 2 runs (96 atoms): 1,205 to 6,220 s each on 16 vCPUs (Intel Xeon).", "rev-vdW-DF2 relaxation of a slab in our DFT code (90 atoms): 31 s on 16 vCPUs (AMD EPYC).", "rev-vdW-DF2 single point on a slab in our DFT code, with a search for lower electronic states, 4 runs (90 to 96 atoms): 43 to 899 s each on 16 vCPUs (Intel Xeon).", "r²SCAN+rVV10 single point on a slab in our DFT code, with a search for lower electronic states, 3 runs (90 to 96 atoms): 135 to 1,457 s each on 16 vCPUs (AMD EPYC, Intel Xeon).", "optB88-vdW single point on a slab in our DFT code, with a search for lower electronic states, 3 runs (90 to 96 atoms): 32 to 429 s each on 16 vCPUs (AMD EPYC, Intel Xeon).", "RPBE single point on a slab in our DFT code, with a search for lower electronic states, 3 runs (90 to 96 atoms): 42 to 576 s each on 16 vCPUs (AMD EPYC, Intel Xeon).", "searches for saddles and their ends with a learned potential, and not DFT (96 atoms): 54 s on one shared H100.", "rev-vdW-DF2 force constants of an adsorbate by finite differences in our DFT code, 2 runs (96 atoms): 1,000 to 2,761 s each on 16 vCPUs (Intel Xeon)."]}